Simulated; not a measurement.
{"formula": "SrZnAl3", "space_group": "Cmcm", "property": "electric field gradients and quadrupole couplings", "method": {"name": "r²SCAN", "program": "dft", "known_error": "In our tests on 74 crystals, 83 quadrupole couplings of various elements lay typically 10% from the measured ones, and within 25% four times in five, though small ones can be far off."}, "notes": ["The gradients are for atoms at rest. Vzz is the tensor's principal value of largest size. A coupling is the size of eQVzz/h, for the isotope's tabulated quadrupole moment Q (Stone, IAEA, INDC(NDS)-0833, 2021). A site's number counts its element's sites in the structure's order."], "caution": "Some of these results are doubtful; see the notes after them.", "structure": {"cell": {"a": 6.07, "b": 11.454, "c": 6.06}, "sites": [["Sr", "4c", 0, 0.2481, 0.25], ["Zn", "4c", 0, 0.6381, 0.25], ["Al", "4c", 0, 0.8622, 0.25], ["Al", "8e", 0.2589, 0, 0]], "relaxed_in": "r²SCAN", "starting_structure": "a calculated one from the Open Quantum Materials Database"}, "values": {"sites": {"Sr": {"Vzz_1e21_V_per_m2": 2.23, "asymmetry": 0.05, "isotope": "87Sr", "quadrupole_coupling_size_MHz": 16.4, "highest_NQR_line_MHz": 2.74}, "Zn": {"Vzz_1e21_V_per_m2": -3.04, "asymmetry": 0.11, "isotope": "67Zn", "quadrupole_coupling_size_MHz": 8.97, "highest_NQR_line_MHz": 2.68}, "Al1": {"Vzz_1e21_V_per_m2": -1.09, "asymmetry": 0.02, "Vzz_axis": "along b (towards a neighbouring Zn)", "isotope": "27Al", "quadrupole_coupling_size_MHz": 3.88, "highest_NQR_line_MHz": 1.16}, "Al2": {"Vzz_1e21_V_per_m2": -1.84, "asymmetry": 0.03, "Vzz_axis": "along b", "isotope": "27Al", "quadrupole_coupling_size_MHz": 6.52, "highest_NQR_line_MHz": 1.96}}}, "ground_state": {"method": "r²SCAN", "program": "dft", "energy_above_hull_meV_per_atom": 0, "magnetic_order": "none"}, "notes_on_the_results": {"notes": ["By Löwdin's projections, Al1's p orbital along the axis of Vzz holds 0.92 electrons, and the two across it 0.77 each on average; Al2's p orbital along the axis of Vzz holds 0.92 electrons, and the two across it 0.72 each on average. These counts move charge from anions to cations, so they compare only between sites with like neighbours, and to about 0.03 electron. In our tests such counts followed large changes of a gradient, but not always those of about 10%.", "At Sr and Zn, a coarser mesh of k-points may change the gradient by up to a quarter, or by 0.04 × 10²¹ V/m² where it is small."]}, "run_times": {"this_property": ["r²SCAN single point with electric field gradients, 2 runs (10 atoms): 11 s (896 k-points) and 19 s (1,890 k-points) on 16 vCPUs (AMD EPYC).", "r²SCAN single point (10 atoms, 448 k-points): 16 s on 4 vCPUs (AMD EPYC).", "Together these used 9.1 vCPU-minutes."]}}